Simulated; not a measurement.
{"formula": "KBrF6", "space_group": "R-3m", "property": "electric field gradients and quadrupole couplings", "method": {"name": "r²SCAN", "program": "dft", "known_error": "In our tests on 74 crystals, 83 quadrupole couplings of various elements lay typically 10% from the measured ones, and within 25% four times in five, though small ones can be far off."}, "notes": ["The gradients are for atoms at rest. Vzz is the tensor's principal value of largest size. A coupling is the size of eQVzz/h, for the isotope's tabulated quadrupole moment Q (Stone, IAEA, INDC(NDS)-0833, 2021).", "The remaining notes are on the crystal's structure and ground state.", "The gap of a halide in r²SCAN is typically 25 to 35% too narrow, by our tests."], "structure": {"cell": {"a": 7.583, "c": 7.282}, "sites": [["K", "3a", 0, 0, 0], ["Br", "3b", 0, 0, 0.5], ["F", "18h", 0.1149, 0.8851, 0.6538]], "relaxed_in": "r²SCAN", "starting_structure": "a calculated one from the Alexandria database"}, "values": {"sites": {"K": {"Vzz_1e21_V_per_m2": 0.47, "asymmetry": 0.0, "isotope": "39K", "quadrupole_coupling_size_MHz": 0.691, "highest_NQR_line_MHz": 0.345}, "Br": {"Vzz_1e21_V_per_m2": 1.44, "asymmetry": 0.0, "Vzz_axis": "along c", "isotope": "79Br", "quadrupole_coupling_size_MHz": 10.7, "highest_NQR_line_MHz": 5.36}, "F": {"Vzz_1e21_V_per_m2": 20.1, "asymmetry": 0.08}}}, "ground_state": {"method": "r²SCAN", "program": "dft", "energy_above_hull_meV_per_atom": 0, "magnetic_order": "none"}, "notes_on_the_results": {"notes": ["By Löwdin's projections, Br's p orbital along the axis of Vzz holds 0.91 electrons, and the two across it 0.91 each on average. These counts move charge from anions to cations, so they compare only between sites with like neighbours, and to about 0.03 electron. In our tests an imbalance of under 0.2 electron followed the gradient poorly.", "The remaining notes are on the crystal's structure and ground state.", "The crystal's relaxation began in space group C2/m with 8 atoms in the primitive cell, and ended within 0.03 Å of the higher symmetry of space group R-3m."]}, "run_times": {"this_property": ["r²SCAN single point with electric field gradients (8 atoms, 336 k-points): 13 s on 4 vCPUs (Intel Xeon).", "r²SCAN single point (8 atoms, 336 k-points): 17 s on 4 vCPUs (Intel Xeon).", "Together these used 2.0 vCPU-minutes."]}}